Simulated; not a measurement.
{"formula": "BaMg3Zn2", "space_group": "P6/mmm", "property": "optical response and colour of a metal", "method": {"name": "r²SCAN", "program": "dft", "known_error": "In our tests on 21 metals, its reflectance near 633 nm missed the measured one by 4 percentage points in the median, but by 19 to 28 in copper, TiN and AuAl₂, and in an earlier test by 38 in VN."}, "notes": ["The spectrum is that of independent particles, without local fields or spin–orbit coupling. The free electrons' damping isn't calculated, but taken as 0.1 eV. The transitions between bands are smeared by 0.1 eV, and their lifetimes, which would smooth peaks and dips, are left out.", "A reflectance is a flat surface's at normal incidence, and the colour is that of its mirror reflection in daylight. They and ε are means over polarisations. The film is free-standing and has that mean ε, and the sunlight is AM1.5G. The sphere is far smaller than the wavelength, and a value for a range is a mean over photon energy.", "The lowest plasmon is taken as the first energy at which ε₁ rises through zero with an ε₂ under 2, or under 5 if that zero is sharp. The strongest peak of energy loss can lie far higher. Over 8 eV ε₁ often grazes zero, so the plasmon can be many eV wide, and another zero could have counted. Its energy hasn't been tested against measurement."], "structure": {"cell": {"a": 10.539, "c": 4.68}, "sites": [["Ba", "1a", 0, 0, 0], ["Ba", "2d", "1/3", "2/3", 0.5], ["Mg", "3f", 0.5, 0, 0], ["Mg", "6k", 0.2997, 0, 0.5], ["Zn", "6l", 0.1885, 0.377, 0]], "relaxed_in": "r²SCAN", "starting_structure": "a calculated one from the Alexandria database"}, "values": {"unscreened_plasma_energy_of_free_electrons_eV": 3.37, "least_unscreened_plasma_energy_over_polarisations_eV": 2.81, "polarisation_of_plasmon_and_onset": "along c", "lowest_plasmon_eV": 10.1, "interband_onset_eV": null, "reflectance_percent": {"450 nm": 70, "550 nm": 68, "633 nm": 72, "650 nm": 73}, "permittivity_at_633_nm": {"ε1": -14, "ε2": 12}, "interband_ε2": {"0.5 eV": 148, "0.75 eV": 59, "1 eV": 45, "1.25 eV": 40, "1.5 eV": 26, "2 eV": 12, "3 eV": 6.2, "5 eV": 2.4}, "plasmonic_quality_−ε1/ε2_at_633_nm": 1.1, "colour_CIELAB": {"L*": 86, "a*": 1, "b*": 0, "C*": 1}, "sunlight_absorbed_by_an_opaque_piece_percent": 26, "daylight_through_a_10_nm_film_percent": 30, "width_of_hyperbolic_range_eV": 0.0, "absorption_of_a_small_sphere_in_water_um2_per_um3": {"400 to 700 nm": 20, "700 to 1350 nm": 3.2}, "mean_interband_ε2_from_800_to_2500_nm": 54}, "ground_state": {"method": "r²SCAN", "program": "dft", "energy_above_hull_meV_per_atom": 13, "magnetic_order": "none"}, "notes_on_the_results": {"notes": ["The free electrons' plasma energy is 3.37 eV (2.8 across c and 4.3 along c). The plasmon is given for light polarised along c, where the crystal conducts best. With the transitions between bands, the lowest plasmon lies at 10.10 eV, where that polarisation's ε₁ rises through zero and ε₂, with the free electrons' part, is 0.35.", "For light polarised along c, the ε₂ of the transitions between bands is already over 1 at 0.3 eV, the lowest energy that is looked at, so no onset is given. A clear window, in which it stays under 1 just above the plasmon, is looked for only where the plasmon lies under 5 eV.", "At 633 nm, by axis, ε is −17 + 12i across c and −7.7 + 12i along c. Depending on the polarisation, it reflects 77% across c and 62% along c, a contrast of 15 points.", "The absorption of a small sphere of it in water has no strong, clear peak between 0.5 and 5 eV, but rises to 214 μm² per μm³ by 5 eV. The sphere's plasmon needs ε₁ near −3.5 and a small ε₂."]}, "run_times": {"this_property": ["r²SCAN single point with independent-particle optics (18 atoms, 144 k-points, 238 bands, k·p interpolation between the k-points): 2.5 min on 4 vCPUs (AMD EPYC)."]}}